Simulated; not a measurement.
{"fragment": "Ir(cyclo[C(CH2)CHCHCHCH])", "formula": "IrC6H6", "face": "Ir(211)", "about": "Part of a network of reactions for the thermal atomic layer deposition of Ir on itself. The slab was cut from the crystal at rev-vdW-DF2's lattice (a = 3.859 Å), and is 8.5 Å thick, with its lowest 50% of atoms held. It has (111) terraces three atoms wide, between (100) steps. In rev-vdW-DF2's tests of this slab with Cl, CO and an adatom, a finer k-mesh than the energies' moved an energy of adsorption by up to 0.008 eV (0.4%), a wider cell (where the site was the same) by 0.009 eV (0.5%), and more held layers by 0.02 eV (1.2%), where the percentages are of those energies' mean size.", "method": "Plane-wave PAW DFT. rev-vdW-DF2 made the structures and vibrations, from starts that learned potentials proposed, and r²SCAN+rVV10, optB88-vdW and RPBE are single points on those structures. optB88-vdW is close kin to rev-vdW-DF2, so their agreement shows little, and RPBE has no dispersion, so it binds large fragments too weakly. A star marks what is adsorbed. Each fragment is alone in its cell on a clean face, where a film that grows is crowded and rough. Energies are electronic, with no zero-point energy unless they say so. The slab is Ir72, with its lowest 36 atoms held, in a cell of 1.09 nm² by 25 Å, with a dipole correction. Its k-mesh is 2×2 shifted for structures and 3×3 shifted for energies, which are extrapolated from a Gaussian smearing of 0.2 eV. Each energy had a search for lower electronic states. rev-vdW-DF2's also tested for a magnet, and the other methods have spin only where it found one. Free molecules and solids were relaxed in rev-vdW-DF2 too, in cells and meshes of their own, and each method has one cutoff for them and the slab. Atoms count as bonded within 1.22 times the sum of their covalent radii plus 0.1 Å, and hollows of different stacking aren't told apart. Wavenumbers are with the slab held still, so by the reduced mass the stretch of a bond to one of its atoms is too low, by up to about half where that atom is much the lighter.", "search": "The learned potential PET-MAD relaxed 112 starts, which were made by docking it at random sites. It then tried 96 changes to the lowest. Another learned potential relaxed 144 more starts. DFT relaxed 4 of the proposed structures.", "known_errors": ["Against 9 binding energies of H, O and small molecules on Ru, Rh and Ir, derived from measurements, the mean absolute error was 0.33 eV (29% of the mean size) in rev-vdW-DF2, 0.49 (43%) in r²SCAN+rVV10, 0.33 (29%) in optB88-vdW and 0.29 (25%) in RPBE. In rev-vdW-DF2, all of them were too strong. RPBE's error is mostly that of NH₃ and two alkanes, which it binds too weakly or not at all. In rev-vdW-DF2, 7 differences between them of over 0.2 eV (0.61 on average) were 25% off, and 100% had the right sign. So rev-vdW-DF2 missed our pass mark (0.2 eV and 25%, with differences under 50% off and 85% right in sign). Trends between faces are barely tested. No measured case had a halogen, a precursor or a large ligand, or was on Mo or a compound.", "In all 26 whole reactions that were checked against tabulated enthalpies (of metal halides, carbonyls and RuO₄), all four methods put the way from the gaseous precursor to the film too far uphill, by a mean 1.6 to 1.9 eV a molecule (47% to 57% of the mean size). Their spread doesn't show this error, and how it's shared among the steps is unknown.", "A random 75 early fragments were searched again, about three times as hard and from another seed. In rev-vdW-DF2 that found a state over 0.1 eV lower (3% of a mean formation energy) in 6 of them, by at most 0.8 eV. The larger ones among them had had about 50 to 65 starts on PET-MAD, where later ones have 112."], "formation_energy_eV": {"reaction": "Ir(solid) + 6 CH4(g) → Ir(cyclo[C(CH2)CHCHCHCH])* + 9 H2(g)", "rev-vdW-DF2": 3.88, "r²SCAN+rVV10": 4.31, "optB88-vdW": 4.02, "RPBE": 5.99, "range": "2.11 eV, 46% of their mean size (0.43 eV without RPBE)", "signs": "agree"}, "in_rev-vdW-DF2": {"bonded": "Ir to 5 Ir; C to 1 Ir (×5)", "bonds_to_the_slab_Å": {"Ir1–Ir(s)": [2.56, 2.56, 2.59, 2.59, 2.68], "C5–Ir(s)": [2.29], "C6–Ir(s)": [2.14], "C8–Ir(s)": [2.2], "C10–Ir(s)": [2.2], "C12–Ir(s)": [2.14]}, "own_bonds_Å": {"Ir1–C2": 2.06, "C2–C5": 1.49, "C5–C6": 1.5, "C6–C8": 1.44, "C8–C10": 1.47, "C5–C12": 1.5, "C10–C12": 1.44}, "bader_charge_e": -0.15, "bader_charges_e": {"Ir1": 0.09, "C2": -0.15, "C5": -0.06, "C6": -0.1, "C8": -0.08, "C10": -0.08, "C12": -0.1}, "work_function_eV": {"clean": 5.53, "with_it": 4.55}, "d_band_centre_of_the_bonded_atoms_when_clean_eV": -2.05, "largest_move_of_a_slab_atom_Å": 0.23, "wavenumbers_cm-1": "108 122 135 146 150 180 323 327 353 434 521 587 611 623 636 744 770 798 815 876 881 953 960 999 1006 1033 1132 1186 1222 1291 1328 1344 1359 2908 2973 3077 3079 3096 3107", "poses_and_their_eV_above_it_on_the_structures_mesh": [["Ir to 5 Ir; C to 1 Ir (×5)", 0.0], ["Ir to 5 Ir; C to 1 Ir (×3)", 0.29], ["Ir to 5 Ir; C to 1 Ir (×4)", 0.35]], "structure_Å": "Ir1 0.00 0.00 0.75; C2 0.84 1.03 2.34; H3 1.40 0.27 2.91; H4 -0.01 1.42 2.92; C5 1.71 2.10 1.77; C6 3.20 2.05 1.94; H7 3.69 1.15 2.34; C8 3.71 3.38 2.12; H9 4.67 3.63 2.57; C10 2.57 4.32 2.12; H11 2.62 5.31 2.57; C12 1.36 3.55 1.94; H13 0.39 3.84 2.34; Ir(s) -0.95 1.07 -1.38; Ir(s) 1.24 -0.71 -1.38; Ir(s) 1.50 1.84 -0.50; Ir(s) -2.37 -0.74 0.04; Ir(s) -0.25 -2.47 0.04; Ir(s) 3.99 2.67 0.05; Ir(s) 1.81 4.45 0.05"}, "notes_on_the_results": {"doubts": ["It has a ring that lies on the slab, and holds its Ir by only one carbon, so it's well on the way to splitting."]}, "run_times": ["a search for a fragment's poses with the learned potential PET-MAD (85 atoms): 650 s on 16 vCPUs (AMD EPYC).", "relaxations with a learned potential, and not DFT (85 atoms): 29 s on one shared H100.", "rev-vdW-DF2 relaxation of a slab, 5 runs (72 to 85 atoms): 37 to 294 s each on 16 vCPUs (AMD EPYC, Intel Xeon).", "rev-vdW-DF2 single point on a slab, with a search for lower electronic states, 3 runs (72 to 85 atoms): 23 to 678 s each on 16 vCPUs (AMD EPYC, Intel Xeon).", "r²SCAN+rVV10 single point on a slab, with a search for lower electronic states, 2 runs (72 to 85 atoms): 120 to 306 s each on 16 vCPUs (AMD EPYC, Intel Xeon).", "optB88-vdW single point on a slab, with a search for lower electronic states, 2 runs (72 to 85 atoms): 48 to 56 s each on 16 vCPUs (AMD EPYC).", "RPBE single point on a slab, with a search for lower electronic states, 2 runs (72 to 85 atoms): 37 to 59 s each on 16 vCPUs (AMD EPYC).", "rev-vdW-DF2 force constants of an adsorbate by finite differences in the DFT code, 3 runs (85 atoms): 445 to 1,055 s each on 16 vCPUs (AMD EPYC, Intel Xeon)."]}